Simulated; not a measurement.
{"formula": "Y", "space_group": "P6_3/mmc", "property": "relaxed structure and formation energy", "method": {"name": "r²SCAN", "program": "dft", "known_error": "On elements in our tests, it missed measured volumes by 1.5% on average. Its competing phases and elements may have used any of our builds. Put on one zero, their energies agreed within 0.13 meV per atom in nine of ten, but about one magnetic run in fifty ended in another state."}, "notes": ["A learned potential took the relaxation's first steps, and DFT finished it. No distortion of lower symmetry was looked for, except any that an order of spins or orbitals brings, so the crystal may be unstable against one.", "The hull is built from a list of measured and predicted phases of these elements, in the same method. Most of those were relaxed by a learned potential and then loosely by DFT, which in a few left the potential's cell as it was.", "In our tests the cohesive energies of 22 transition metals missed by 0.4 eV per atom on average, and a compound carries its elements' errors in proportion.", "The states at the Fermi level are averaged over about 0.1 eV.", "A label such as Y1 counts that element's sites, in the structure's order.", "A crystal with this formula and space group has been made, but this one began from another, predicted structure, and needn't have the same arrangement of atoms.", "The relaxed crystal is itself among the listed phases, one from the Materials Project.", "r²SCAN can give a metal moments that are too large, or that the real one lacks, and can choose the wrong order."], "structure": {"cell": {"a": 3.63, "c": 11.789}, "sites": [["Y", "2a", 0, 0, 0], ["Y", "2c", "1/3", "2/3", 0.25]], "relaxed_in": "r²SCAN", "before_relaxation": {"source": "a calculated one from the Alexandria database", "space_group": "P6_3/mmc", "cell": {"a": 3.592, "c": 11.529}, "sites": [["Y", "2a", 0, 0, 0], ["Y", "2c", "1/3", "2/3", 0.25]]}}, "values": {"formation_energy_eV_per_atom": 0.031, "energy_above_hull_meV_per_atom": 31, "cohesive_energy_eV_per_atom": 4.09, "band_gap_eV": 0.0, "states_at_fermi_level_per_eV_per_atom": 1.33, "unenhanced_sommerfeld_coefficient_mJ_per_K2_per_mol_of_atoms": 3.14, "density_g_per_cm3": 4.39, "volume_Å3_per_atom": 33.63, "magnetic_order": "antiferromagnetic", "kind_of_order_is_decided_in_this_method": true, "net_moment_μB_per_formula_unit": 0.0, "dimensions_of_bonding": 3, "is_polar": false, "nearest_neighbours_Å": {"Y–Y": 3.62}, "neighbours": {"Y1": "12 Y (6 at 3.62 and 6 at 3.63 Å) [cuboctahedron]", "Y2": "12 Y (6 at 3.62 and 6 at 3.63 Å) [anticuboctahedron]"}}, "measured": ["Measured on Y (α, P63/mmc): Sommerfeld coefficient 7.878 mJ/(K²·mol of atoms).", "Measured on Y (phase not stated): band gap 0 eV (metallic, no gap).", "Measured on Y (α, P63/mmc): band gap 0 eV (a metal, no gap).", "Measured on Y (hexagonal, P63/mmc): cohesive energy 4.37 eV per atom.", "Measured on Y (hexagonal, P63/mmc): cohesive energy 4.38 eV per atom.", "Measured on Y (hcp, P63/mmc): density 4.47 g/cm³ (293 K).", "Measured on Y (α, hcp, P63/mmc): density 4.469 g/cm³.", "Measured on Y (hcp, P63/mmc): density 4.47 g/cm³ (298 K)."], "notes_on_the_results": {"notes": ["The formation energy is relative to hcp Y (ferromagnetic in r²SCAN, unlike the real metal; the moments lower that metal by about 40 meV per Y atom).", "Another structure of this formula, a measured one (COD 9010984) in space group P6_3/mmc too but with its atoms arranged differently, lies 31 meV per atom below the crystal. That structure has a formation energy of 0.000 eV per atom and 33.7 Å³ per atom, and is listed with 2 atoms in its primitive cell. On its own mesh of k-points, that structure's gap is zero in r²SCAN."]}, "run_times": {"relaxation_and_ground_state": ["The learned potential PET-MAD, first guess at the structure, which DFT may not use (4 atoms): 12 s on 4 vCPUs (Intel Xeon).", "r²SCAN single point, 5 runs: from 5 s (4 atoms, 300 k-points, light settings) to 21 s (8 atoms, 150 k-points, spin-polarised, light settings) on 4 vCPUs, summing to 65 s.", "r²SCAN relaxation (4 atoms, 400 k-points, spin-polarised, 5 steps): 30 s on 4 vCPUs (AMD EPYC).", "r²SCAN relaxation, 2 runs (4 atoms, 1,944 k-points, spin-polarised): 22 s (4 steps) and 31 s (5 steps) on 16 vCPUs (AMD EPYC).", "r²SCAN single point (4 atoms, 300 k-points, spin-polarised, light settings): 15 s on 4 vCPUs (AMD EPYC).", "r²SCAN single point with band energies (4 atoms, 1,944 k-points, bands at 148 k-points, spin-polarised): 20 s on 16 vCPUs (AMD EPYC).", "Together these used 28 vCPU-minutes."]}}